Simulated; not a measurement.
{"material": "amorphous SiO₂/largely crystalline HfO₂ with an oxide layer of 50% Gd and 50% Sc, at 3.6×10¹⁴ cations/cm²", "family": "thinner and thicker dipole layers between amorphous silica and largely crystalline hafnia", "design": {"dopant": "Gd", "codopant": "Sc", "share": 50, "cations": 4}, "added_cations_1e14_per_cm2": {"Gd": 1.81, "Sc": 1.81}, "method": "Learned potentials made this structure. NEP89 quenched the two films, and PET-MAD relaxed them, and then, with every mass set to 25 u, melted the middle of the stack at 5000 K, held it at 3200 K for 4.5 ps, cooled it to 1400 K in 9 ps and then to 100 K, and relaxed it. r²SCAN in VASP at 420 eV (PAW, Γ point, dipole correction) then relaxed it for up to 12 steps, towards 0.12 eV/Å. Atoms tagged 0 stayed where the potentials put them, and those tagged 2 moved as one body. A threshold shift is the vacuum step of a blank, which is the same stack with a layer of HfO₂, less this stack's. The learned potential is poor for open 4f shells, so it melted Y in place of Gd, and only the DFT relaxation tells the two apart. There Gd is trivalent, with its 4f electrons held in the core, so their levels are left out of the gap. Our DFT code has no PAW file of Eu, Gd or Yb with 4f in the core, so VASP calculated these cells. The undoped ones are our DFT code's. The blank's layer has as many cations as this one. What HSE06 adds to the blank is taken from a blank with eight. No cell was tested for whether bonds still join the silica to the hafnia.", "check_against_measurements": "At this dose the method failed its check. With La, Al and Y, mean shifts from the blank were 0.165 V off, where predicting no shift gives 0.166, though the three came out in the measured order. From the stack with no layer, which wasn't the check's zero, they were 0.05 V off. The measured values were interpolated or scaled from other doses, and the other elements and quantities are unchecked at this one. Measured with Gd alone, in other stacks: about −0.35 V from a cap of unknown dose, though +0.11 V without the gate's silicon overlayer (Caraveo-Frescas et al., Applied Physics Letters, 2012). Measured with Sc alone, in other stacks: −0.05 V for a whole film of its oxide, with fixed charge taken out (Adachi et al., ECS Transactions 11(4), 157, 2007).", "limits": "There is no silicon channel, gate metal or fixed charge, and the layer was put at the interface by hand. The potentials have no explicit long-range electrostatics. PET-MAD's energies favour large dipoles more than r²SCAN's do, so it probably exaggerates differences between layers. The slab's free faces can set its gap. The melt's height is fixed by an assumed volume for each oxide, which the added thickness mostly repeats.", "note": "This is one small glass. Its step scatters from glass to glass by 0.6 to 1.2 V, depending on the layer, so only the mean of many is a prediction. A state's shares are of its weight inside VASP's PAW spheres, and another division would give other shares.", "zero_of_the_shifts": "The blank only adds HfO₂ to HfO₂, which should shift nothing, yet its vacuum step lies 0.21 ± 0.05 V from that of the stack with no layer, for an unknown cause. So the zero of these shifts is unsure by about that much, and those from the blank were mostly more negative than the measured ones. This layer's mean shift is negative from the blank and positive from the stack with no layer, so the calculation doesn't show which way it moves a threshold.", "threshold_shift_of_all_cells_V": {"mean": -0.132, "standard_error": 0.083, "cells": 128, "mean_from_the_stack_with_no_layer": 0.081}, "r2SCAN": {"vacuum_step_hafnia_less_silica_eV": -1.469, "slab_gap_eV": 4.458, "highest_filled_state_shares": {"Si": 0.0, "O": 0.94, "Hf": 0.03, "Gd": 0.02, "Sc": 0.01}, "lowest_empty_state_shares": {"Si": 0.0, "O": 0.15, "Hf": 0.85, "Gd": 0.0, "Sc": 0.0}, "threshold_shift_V": -0.062, "largest_force_left_eV_per_angstrom": 0.194, "dopants": {"Gd": {"effective_coordination_number": 5.23, "oxygen_bond_angstrom": 2.276, "share_of_its_oxygens_on_Si": 0.58, "share_of_its_oxygens_on_Hf": 0.67}, "Sc": {"effective_coordination_number": 5.49, "oxygen_bond_angstrom": 2.102, "share_of_its_oxygens_on_Si": 0.45, "share_of_its_oxygens_on_Hf": 0.82}}, "Si_O_Si_bridges": 41, "oxygens_on_one_Si": 14, "O_O_bonds": 0}, "structure_from_the_learned_potentials": {"cell_angstrom": [10.5, 10.5, 28.0], "elements": "Si O O Si O O O O O O O O O O Si O O O O Si O Si O Si O O O Si O O Si O Si Si O O O O O Si O O Si Si Si Si Si O O O O O O Si Si O O O Si Si Si Si O O O O O O Si Si O O O O Hf O O Hf Hf O O Hf O O O O O Hf Hf O O Hf Hf O O Hf O O O O O Hf O O O Hf Hf Hf O O Hf O O O Hf O O O O O O O O Hf O Hf Hf Hf Hf O O O O O O O O Hf Hf Hf Hf O O O O Gd Sc O O Gd O O Sc O", "tags": "1001111100110100100000001010110110011001000101000001100100111100111110012212212222211111122211212111212122211212122211221122112121112212122211111111111111", "positions_angstrom": [[5.473, 5.364, 10.089], [6.033, 1.217, 6.514], [3.886, 8.082, 8.83], [3.266, 4.881, 12.023], [4.272, 1.33, 12.664], [9.542, 3.187, 14.642], [10.238, 0.496, 10.066], [6.554, 4.24, 10.514], [4.447, 2.524, 8.24], [1.002, 2.716, 5.477], [1.659, 0.907, 12.053], [7.572, 5.646, 13.525], [8.086, 0.843, 8.2], [1.376, 7.596, 9.969], [3.244, 1.565, 8.77], [6.092, 9.52, 8.046], [5.108, 9.887, 15.079], [9.304, 9.105, 8.249], [6.905, 5.936, 6.242], [1.547, 9.244, 6.081], [5.449, 5.414, 8.493], [9.769, 4.477, 8.71], [0.288, 3.91, 7.61], [2.596, 6.413, 6.204], [7.963, 9.835, 10.385], [10.462, 9.365, 5.802], [8.316, 3.381, 12.184], [6.982, 0.121, 7.216], [2.69, 3.404, 12.399], [4.006, 4.868, 10.578], [2.14, 1.703, 6.092], [1.065, 8.406, 16.732], [8.945, 6.629, 13.362], [4.805, 9.402, 9.017], [7.857, 9.764, 6.148], [8.852, 3.36, 9.539], [1.957, 5.842, 11.86], [8.753, 5.523, 8.02], [1.642, 5.239, 5.606], [2.97, 1.88, 11.904], [5.622, 3.816, 6.341], [9.032, 7.354, 6.185], [8.516, 5.862, 6.456], [8.796, 2.479, 13.451], [4.952, 2.414, 6.69], [0.191, 0.404, 11.668], [9.152, 8.893, 6.613], [4.192, 6.049, 6.184], [2.104, 0.169, 5.54], [2.278, 7.878, 5.499], [9.487, 4.816, 5.594], [3.03, 1.958, 10.282], [10.254, 9.5, 12.31], [5.515, 5.344, 6.857], [2.284, 7.912, 8.581], [5.363, 9.743, 10.525], [2.138, 6.531, 7.759], [2.01, 1.713, 7.728], [8.974, 10.363, 9.221], [0.709, 6.35, 10.932], [4.41, 8.389, 14.927], [7.701, 3.162, 10.696], [3.814, 0.082, 8.608], [1.738, 9.137, 7.684], [0.15, 5.254, 9.855], [9.656, 1.303, 12.619], [5.871, 6.78, 10.709], [6.932, 1.678, 10.722], [6.686, 0.108, 11.028], [0.465, 4.179, 6.019], [3.65, 2.209, 5.742], [9.932, 6.541, 12.013], [7.292, 10.133, 22.456], [2.044, 3.122, 22.474], [7.495, 8.573, 18.434], [2.044, 10.127, 22.462], [4.488, 6.619, 22.523], [2.284, 8.353, 18.38], [5.917, 3.122, 20.982], [9.732, 3.126, 22.52], [7.292, 3.129, 22.45], [0.672, 10.127, 20.99], [9.733, 6.629, 22.514], [3.567, 6.735, 18.608], [3.989, 8.275, 13.407], [6.162, 1.37, 16.813], [9.36, 10.0, 15.272], [2.332, 4.892, 18.354], [7.531, 4.725, 18.319], [2.044, 6.629, 22.472], [4.488, 3.117, 22.518], [0.674, 3.128, 20.999], [10.42, 6.644, 16.644], [6.087, 3.179, 18.779], [10.057, 4.877, 20.704], [5.038, 6.641, 17.215], [2.08, 8.375, 20.51], [6.146, 10.194, 18.92], [0.711, 1.236, 16.904], [3.891, 4.917, 16.853], [7.328, 8.376, 20.505], [5.9, 5.051, 14.463], [10.055, 8.378, 20.698], [0.968, 6.637, 18.792], [2.083, 4.879, 20.517], [8.586, 8.377, 22.087], [3.336, 1.37, 22.095], [7.336, 1.405, 18.407], [0.944, 3.194, 18.796], [7.33, 4.885, 20.501], [8.687, 9.985, 13.49], [4.487, 10.119, 22.52], [6.48, 6.565, 18.792], [9.733, 10.127, 22.513], [8.583, 1.377, 22.084], [7.327, 1.378, 20.498], [8.554, 2.918, 18.047], [3.36, 10.074, 18.48], [10.056, 1.38, 20.7], [4.8, 1.37, 20.699], [9.115, 8.019, 17.462], [4.45, 5.31, 13.098], [4.806, 4.873, 20.708], [3.336, 8.369, 22.096], [3.597, 1.439, 16.729], [2.209, 1.388, 18.319], [8.584, 4.877, 22.087], [10.235, 9.931, 17.051], [5.918, 10.123, 20.988], [5.344, 3.153, 14.901], [7.62, 1.46, 13.984], [0.873, 10.018, 18.874], [2.08, 1.382, 20.51], [4.804, 8.371, 20.705], [3.408, 3.108, 18.565], [7.294, 6.628, 22.466], [9.807, 6.588, 14.735], [0.674, 6.628, 20.996], [5.923, 6.623, 20.993], [3.339, 4.87, 22.1], [4.79, 3.049, 17.024], [8.608, 10.381, 18.187], [6.097, 8.451, 17.114], [1.181, 5.013, 16.684], [6.664, 10.151, 12.589], [5.881, 7.896, 12.427], [5.569, 1.194, 14.146], [9.134, 5.302, 17.396], [6.389, 4.979, 16.629], [10.266, 3.296, 16.716], [8.086, 8.048, 13.245], [3.665, 8.2, 16.39], [4.869, 10.226, 17.154], [5.407, 6.986, 15.074]]}, "structure_after_r2SCAN": {"cell_angstrom": [10.5, 10.5, 28.0], "elements": "Si O O Si O O O O O O O O O O Si O O O O Si O Si O Si O O O Si O O Si O Si Si O O O O O Si O O Si Si Si Si Si O O O O O O Si Si O O O Si Si Si Si O O O O O O Si Si O O O O Hf O O Hf Hf O O Hf O O O O O Hf Hf O O Hf Hf O O Hf O O O O O Hf O O O Hf Hf Hf O O Hf O O O Hf O O O O O O O O Hf O Hf Hf Hf Hf O O O O O O O O Hf Hf Hf Hf O O O O Gd Sc O O Gd O O Sc O", "tags": "1001111100110100100000001010110110011001000101000001100100111100111110012212212222211111122211212111212122211212122211221122112121112212122211111111111111", "positions_angstrom": [[5.416, 5.431, 10.074], [6.033, 1.217, 6.514], [3.886, 8.082, 8.83], [3.205, 4.978, 11.975], [4.348, 1.462, 12.529], [9.706, 3.363, 14.352], [10.332, 0.513, 9.957], [6.468, 4.299, 10.534], [4.447, 2.524, 8.24], [1.002, 2.716, 5.477], [1.718, 0.962, 12.04], [7.552, 5.822, 13.332], [8.086, 0.843, 8.2], [1.358, 7.627, 9.938], [3.244, 1.565, 8.77], [6.092, 9.52, 8.046], [5.109, 10.075, 14.825], [9.304, 9.105, 8.249], [6.905, 5.936, 6.242], [1.547, 9.244, 6.081], [5.449, 5.414, 8.493], [9.769, 4.477, 8.71], [0.288, 3.91, 7.61], [2.596, 6.413, 6.204], [8.014, 9.946, 10.413], [10.462, 9.365, 5.802], [8.31, 3.487, 12.051], [6.982, 0.121, 7.216], [2.683, 3.488, 12.384], [3.925, 4.97, 10.522], [2.14, 1.703, 6.092], [1.199, 8.668, 16.413], [8.923, 6.789, 13.2], [4.805, 9.402, 9.017], [7.857, 9.764, 6.148], [8.796, 3.373, 9.46], [1.876, 5.898, 11.849], [8.753, 5.523, 8.02], [1.642, 5.239, 5.606], [2.99, 1.978, 11.86], [5.622, 3.816, 6.341], [9.032, 7.354, 6.185], [8.516, 5.862, 6.456], [8.897, 2.594, 13.256], [4.952, 2.414, 6.69], [0.279, 0.462, 11.561], [9.152, 8.893, 6.613], [4.192, 6.049, 6.184], [2.104, 0.169, 5.54], [2.278, 7.878, 5.499], [9.487, 4.816, 5.594], [2.978, 2.042, 10.243], [10.319, 9.574, 12.209], [5.515, 5.344, 6.857], [2.284, 7.912, 8.581], [5.394, 9.775, 10.505], [2.138, 6.531, 7.759], [2.01, 1.713, 7.728], [9.017, 10.39, 9.196], [0.676, 6.401, 10.87], [4.36, 8.613, 14.694], [7.639, 3.237, 10.604], [3.814, 0.082, 8.608], [1.738, 9.137, 7.684], [0.158, 5.242, 9.842], [9.697, 1.405, 12.396], [5.841, 6.862, 10.631], [6.87, 1.764, 10.609], [6.685, 0.211, 10.968], [0.465, 4.179, 6.019], [3.65, 2.209, 5.742], [9.871, 6.665, 11.855], [7.467, 10.406, 22.095], [2.219, 3.395, 22.112], [7.646, 8.844, 18.092], [2.22, 10.4, 22.1], [4.663, 6.892, 22.161], [2.439, 8.604, 18.043], [6.092, 3.395, 20.621], [9.907, 3.399, 22.158], [7.467, 3.402, 22.088], [0.847, 10.4, 20.629], [9.908, 6.902, 22.152], [3.725, 6.961, 18.31], [3.848, 8.474, 13.21], [6.281, 1.596, 16.466], [9.458, 10.178, 15.036], [2.512, 5.165, 18.016], [7.68, 4.982, 17.991], [2.219, 6.902, 22.111], [4.663, 3.39, 22.156], [0.849, 3.401, 20.638], [10.566, 6.915, 16.386], [6.232, 3.424, 18.441], [10.232, 5.15, 20.343], [5.196, 6.903, 16.933], [2.255, 8.648, 20.149], [6.298, 10.458, 18.575], [0.864, 1.481, 16.594], [4.082, 5.171, 16.5], [7.504, 8.649, 20.144], [5.9, 5.256, 14.27], [10.23, 8.651, 20.337], [1.136, 6.915, 18.456], [2.258, 5.152, 20.156], [8.762, 8.65, 21.726], [3.511, 1.642, 21.734], [7.477, 1.662, 18.053], [1.111, 3.46, 18.47], [7.505, 5.158, 20.14], [8.726, 10.119, 13.297], [4.662, 10.392, 22.159], [6.631, 6.833, 18.466], [9.908, 10.4, 22.152], [8.758, 1.65, 21.723], [7.502, 1.651, 20.137], [8.646, 3.176, 17.621], [3.492, 10.337, 18.183], [10.231, 1.653, 20.339], [4.976, 1.643, 20.337], [9.285, 8.291, 17.199], [4.393, 5.486, 12.99], [4.981, 5.146, 20.346], [3.511, 8.642, 21.734], [3.734, 1.688, 16.422], [2.351, 1.645, 17.987], [8.759, 5.15, 21.726], [10.39, 10.191, 16.758], [6.093, 10.396, 20.626], [5.46, 3.362, 14.652], [7.754, 1.593, 13.854], [1.031, 10.283, 18.541], [2.255, 1.655, 20.149], [4.979, 8.644, 20.343], [3.55, 3.38, 18.224], [7.469, 6.901, 22.105], [9.816, 6.755, 14.549], [0.85, 6.901, 20.634], [6.098, 6.896, 20.631], [3.514, 5.143, 21.739], [4.928, 3.277, 16.725], [8.739, 10.652, 17.846], [6.256, 8.69, 16.772], [1.364, 5.321, 16.366], [6.67, 10.32, 12.537], [5.844, 8.035, 12.336], [5.687, 1.374, 13.985], [9.325, 5.582, 17.212], [6.549, 5.271, 16.325], [10.448, 3.571, 16.397], [8.09, 8.215, 13.1], [3.744, 8.422, 16.208], [5.002, 10.46, 16.876], [5.423, 7.251, 14.78]]}, "run_times": ["melt and quench of 2 cells with the learned potential PET-MAD, 64 runs (154 atoms): 2,725 to 5,747 s each on 4 vCPUs (AMD EPYC, Intel Xeon).", "r²SCAN relaxation in VASP, 128 runs (154 atoms): 889 to 4,118 s each on 16 vCPUs (AMD EPYC, Intel Xeon).", "HSE06 single point in VASP, 4 runs (154 atoms): 1,072 to 1,148 s each on 16 vCPUs (AMD EPYC, Intel Xeon)."]}